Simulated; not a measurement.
{"formula": "CaCuIn2", "space_group": "Cmcm", "property": "surface energy and work function", "of": {"face": "(0 0 1)", "terminations": ["CaCu, with In at 1.47 Å beneath it as cut", "In, with In at 0.77 Å beneath it as cut"]}, "method": {"name": "r²SCAN on a slab", "program": "dft", "known_error": "In our r²SCAN tests, work functions were 0.2 eV too low on average and up to 0.7 (37 faces of 16 crystals), and five elements' mean surface energies within 21% of measurement; compounds' are untested."}, "notes": ["The surface stress is rough: in our test on one face of a metal, it went from 0.8 to 1.9 N/m with the mesh and the thickness.", "The cut breaks 21.0 Ca–In (3.26 to 3.50 Å), 12.6 Cu–In (2.70 to 2.77 Å) and 4.2 In–In (2.95 Å) bonds per nm², for the two new faces together.", "The slab's two sides differ, so its energy and stress are their means, and any pair of numbers is in the order of the terminations.", "The slab is bare and stoichiometric. A learned potential (PET-OMat) chose its cut and starting positions, from which r²SCAN relaxed it, with its middle held. A reconstruction may have been missed, and no other thickness was tried."], "structure": {"cell": {"a": 4.432, "b": 10.74, "c": 7.431}, "sites": [["Ca", "4c", 0, 0.067, 0.25], ["Cu", "4c", 0, 0.7846, 0.25], ["In", "8f", 0, 0.3557, 0.0516]], "relaxed_in": "r²SCAN", "starting_structure": "a measured one from the Crystallography Open Database", "slab": {"atoms": 16, "thickness_A": 14.9, "surface_cell": {"a": 4.43, "b": 5.81, "gamma": 67.6}}}, "values": {"mean_surface_energy_J_per_m2": 1.05, "work_function_eV": [2.7, 4.09], "mean_tensile_surface_stress_averaged_over_directions_N_per_m": 0.2, "outer_atoms_move_out_from_slab_middle_A": [{"Ca": -0.04, "Cu": -0.37}, {"In": -0.09}]}, "ground_state": {"method": "r²SCAN", "program": "dft", "energy_above_hull_meV_per_atom": 39, "magnetic_order": "none"}, "notes_on_the_results": {"notes": ["Another cut of this face gives 1.05 J/m², as the mean of its two sides.", "Another cut of this face gives 1.12 J/m²."]}, "run_times": {"this_property": ["The learned potential PET-OMat, first guess at the structure, which DFT may not use (8 atoms): 8 s on 4 vCPUs (AMD EPYC).", "The learned potential PET-OMat, screening and relaxations of candidate slabs, 3 runs (at most 112 atoms): from 27 s (1 face) to 1.9 min (14 faces) on 16 vCPUs, summing to 3.0 min.", "r²SCAN relaxation in a fixed cell, 5 runs (cell with vacuum): from 26 s (24 atoms, 45 k-points, 4 steps) to 1.7 min (32 atoms, 35 k-points, 5 steps) on 16 vCPUs (AMD EPYC), summing to 3.9 min.", "r²SCAN single point, 9 runs: from 14 s (8 atoms, 1,521 k-points) to 2.1 min (32 atoms, 70 k-points, cell with vacuum) on 16 vCPUs (AMD EPYC), summing to 6.1 min.", "Together these used 3.5 vCPU-hours.", "These runs were for 5 cuts of its faces together."]}}